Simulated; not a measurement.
{"formula": "Ho3CuSiS7", "space_group": "P6_3", "property": "surface energy and band edges", "of": {"face": "(1 0 -1 1)", "terminations": ["S (out of HoS), with half a plane of S at 0.31 Å, Cu at 0.85 Å, Ho (out of HoS) at 1.23 Å and Ho at 1.69 Å beneath it as cut", "S (out of HoS), with half a plane of S at 0.79 Å, Ho (out of HoS) at 1.21 Å and SiS at 1.76 Å beneath it as cut"]}, "method": {"name": "r²SCAN on a slab", "program": "our DFT code"}, "notes": ["The cut isn't flat, but goes round some atoms.", "The cut breaks 16.9 Ho–S (2.74 to 3.14 Å) bonds per nm², besides 1.0 Cu–Cu (2.84 Å) and 1.0 Ho–Cu (3.09 Å) contacts, for the two new faces together.", "The slab's two sides differ, so its energy and stress are their means, and any pair of numbers is in the order of the terminations.", "The slab is bare and stoichiometric. A learned potential (PET-OMat) chose its cut.", "The remaining notes are on the crystal's structure and ground state.", "Ho is calculated as trivalent, with its 4f electrons held in the core, so their moment and levels are left out. Its PAW file is pslibrary's, regenerated with an added f projector that was set by agreement with VASP.", "r²SCAN puts Cu's and Ag's filled d levels too high, so such a compound's gap is typically 0.6 to 1.1 eV too narrow, and can close."], "caution": "Some of these results are doubtful; see the notes after them.", "structure": {"cell": {"a": 9.817, "c": 5.685}, "sites": [["Ho", "6c", 0.1303, 0.3576, 0], ["Cu", "2a", 0, 0, 0.4515], ["Si", "2b", "1/3", "2/3", 0.5892], ["S", "2b", "1/3", "2/3", 0.2197], ["S", "6c", 0.0958, 0.2579, 0.4687], ["S", "6c", 0.1058, 0.5824, 0.7388]], "relaxed_in": "r²SCAN", "starting_structure": "a calculated one from the Materials Project", "slab": {"atoms": 120, "thickness_A": 23.6, "surface_cell": {"a": 9.82, "b": 11.34, "gamma": 64.4}}}, "values": {"mean_surface_energy_J_per_m2": null, "ionisation_energy_eV": null, "electron_affinity_eV": null}, "ground_state": {"method": "r²SCAN", "program": "our DFT code", "energy_above_hull_meV_per_atom": 0, "magnetic_order_without_4f_moments": "none"}, "notes_on_the_results": {"notes": ["As cut, the slab has an electric field inside, from a polar cut or from charge that passes between its sides, and it wasn't relaxed. Another termination of this face needn't have one. Such a field tilts a slab's levels, and makes its energy depend on its thickness. So its figures are unreliable, and none is given as a value."], "on_the_method": {"known_error": "None applies, since it gives no value."}}, "run_times": {"this_property": ["The learned potential PET-OMat, first guess at the structure, which DFT may not use (24 atoms): 12 s on 4 vCPUs (Intel Xeon).", "The learned potential PET-OMat, screening and relaxations of candidate slabs, 5 runs (at most 128 atoms): from 64 s (1 face) to 12 min (13 faces) on 16 vCPUs, summing to 20 min.", "Our DFT code, r²SCAN relaxation in a fixed cell, 6 runs (cell with vacuum): from 32 s (48 atoms, 6 k-points, 5 steps) to 99 s (120 atoms, 3 k-points, 6 steps) on 16 vCPUs (AMD EPYC), summing to 5.9 min.", "Our DFT code, r²SCAN single point, 23 runs: from 15 s (48 atoms, 6 k-points, cell with vacuum) to 15 min (120 atoms, 30 k-points, cell with vacuum) on 16 vCPUs (AMD EPYC), summing to 67 min.", "Our DFT code, r²SCAN single point, 5 runs (24 atoms): from 20 s (45 k-points) to 34 s (36 k-points) on 4 vCPUs (AMD EPYC), summing to 2.3 min.", "Our DFT code, r²SCAN single point with band energies, 3 runs (bands at 18 k-points, cell with vacuum): from 99 s (72 atoms, 12 k-points) to 5.1 min (120 atoms, 8 k-points) on 16 vCPUs, summing to 11 min.", "Our DFT code, r²SCAN single point with band energies (24 atoms, 36 k-points, bands at 1 k-point): 21 s on 4 vCPUs (AMD EPYC).", "Our DFT code, HSE06 single point with band energies (24 atoms, 36 k-points, bands at 2 k-points): 3.6 min on 16 vCPUs (AMD EPYC).", "Our DFT code, HSE06 single point, 3 runs (cell with vacuum): from 28 min (48 atoms, 6 k-points) to 36 min (72 atoms, 3 k-points) on 16 vCPUs (AMD EPYC), summing to 95 min.", "Together these used 54 vCPU-hours.", "These runs were for 9 cuts of its faces together."]}}